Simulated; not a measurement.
{"material": "amorphous Sn₄₃In₂₈Zn₁₇Ga₁₂ oxide", "family": "amorphous oxide semiconductors", "design": {"base": "Sn", "second": "Zn", "second_percent": 17, "third": "In", "third_percent": 28, "fourth": "Ga", "fourth_percent": 12}, "nominal_atomic_percent": {"Ga": 4.56, "In": 10.65, "O": 61.98, "Sn": 16.35, "Zn": 6.46}, "method": "One cell of this glass, which learned potentials quenched from the melt and DFT then relaxed. One cell's values scatter about the glass's. Springs kept the hot anions from pairing. So fast a quench leaves more disorder than a real glass has, and the composition may really crystallise or unmix. VASP then calculated the cells in r²SCAN+rVV10 at one k-point, without spin. A cell counts as relaxed if no force is over 0.15 eV/Å. A learned potential proposes how the ions follow a strain or a field, and directions in which it slides are pinned. That can leave one cell's modulus a fifth too high. The moduli are Voigt's averages, an upper bound. Neighbours are counted within 1.32 times the cation's usual distance to its three nearest anions, and their means are over the cations. The mean bond length averages each kind of bond's median. The formation energy is from the elements' crystals and molecules, whose runs had their own cutoff and k-meshes, with no correction. The electrons' responses are plain r²SCAN's. The spectrum is of independent electrons on a finer mesh, with the empty bands raised by HSE06's shift. Tauc's line is fitted where α is 30,000 to 200,000 per cm, and no gap is given where it ends well below the cells' lowest transitions. The index is at 633 nm, from ε∞ in a finite field, with that spectrum's dispersion.", "check_against_measurements": {"summary": "Against measurements on dense films and bulk glasses of oxides and oxynitrides, this method's mean error, and its root-mean-square error in a change, were: density 1% low and 5% (45 cases); Young's modulus 18% low and 21% (29 cases); index 1% high and 3% (34 cases); dielectric constant κ 3% low and 37% (76 cases); Tauc gap 13% low and 23% (31 cases, and 1 with no value). Over amorphous materials of all sorts, they were 1% high and 2% for 50 bond lengths, and 1% high and 13% for 53 coordination numbers. No formation energy or thermal conductivity was compared.", "properties": {"density": {"bar": "met", "least_change_taken_as_resolved": "12%"}, "Young's modulus": {"bar": "missed, with an error in a change of 21% (23% among films), against a bar of 11% and 64% for predicting no change", "least_change_taken_as_resolved": "26%"}, "refractive index": {"bar": "missed, with an error in a change of 4.1% among films, against a bar of 3.5% and 19% for predicting no change", "least_change_taken_as_resolved": "7%"}, "dielectric constant κ": {"bar": "missed, with an error in a change of 37% (45% among films), against a bar of 15% and 90% for predicting no change", "least_change_taken_as_resolved": "57%"}, "mean bond length": {"bar": "missed, with an error in a change of 2.7% among films, against a bar of 2% and 22% for predicting no change", "least_change_taken_as_resolved": "4%"}, "mean coordination number": {"bar": "missed, with an error in a change of 13% (15% among films), against a bar of 10% and 69% for predicting no change", "least_change_taken_as_resolved": "17%"}}}, "atoms_in_the_cell": {"Ga": 5, "In": 11, "O": 62, "Sn": 16, "Zn": 6}, "density_g_per_cm3": 6.313, "youngs_modulus_gpa": 117.912, "mean_coordination": 5.316, "mean_bond_length_angstrom": 2.071, "formation_energy_ev_per_atom": -1.774, "bulk_modulus_gpa": 113.854, "shear_modulus_gpa": 44.415, "failures": [], "structure_from_the_learned_potential": {"cubic_cell_side_angstrom": 10.893, "positions_angstrom": {"Ga": [[3.709, 5.641, 4.611], [1.659, 0.422, 0.89], [2.831, 3.089, 6.831], [5.882, 2.593, 7.855], [4.377, 1.603, 2.396]], "In": [[9.174, 5.089, 1.051], [1.136, 1.041, 8.092], [10.706, 9.036, 6.76], [1.693, 0.514, 4.477], [6.006, 3.819, 3.913], [4.562, 8.423, 3.896], [4.795, 9.598, 0.703], [5.675, 10.344, 8.673], [6.016, 6.13, 6.706], [3.445, 6.034, 9.505], [4.983, 0.552, 5.479]], "O": [[0.675, 2.321, 0.711], [7.625, 9.724, 8.231], [3.266, 6.534, 0.648], [3.216, 3.945, 10.824], [1.104, 7.761, 10.121], [9.499, 3.668, 2.583], [6.284, 1.707, 4.116], [7.346, 6.93, 5.142], [5.793, 5.509, 0.452], [1.644, 5.227, 8.795], [5.187, 3.219, 2.046], [8.299, 6.248, 2.551], [2.8, 7.133, 3.709], [0.025, 2.697, 8.937], [0.471, 2.331, 3.859], [9.798, 7.674, 4.92], [7.167, 3.91, 7.967], [6.556, 1.004, 7.07], [9.197, 9.429, 10.823], [0.231, 5.898, 3.54], [5.719, 1.864, 9.589], [4.677, 9.954, 6.948], [1.827, 9.873, 7.695], [8.266, 6.559, 10.61], [3.921, 10.617, 9.78], [1.691, 1.727, 6.232], [1.408, 7.631, 6.193], [10.323, 4.406, 5.385], [8.908, 10.028, 5.867], [0.056, 5.175, 10.877], [9.555, 5.205, 8.228], [2.859, 4.432, 3.175], [8.314, 1.215, 1.298], [0.304, 0.104, 2.109], [3.471, 7.939, 8.589], [3.547, 1.349, 3.994], [5.622, 0.331, 1.778], [2.638, 9.459, 0.828], [4.43, 7.259, 5.763], [7.0, 6.904, 8.358], [2.58, 2.537, 8.722], [6.275, 9.885, 4.437], [7.852, 4.23, 4.74], [8.527, 1.419, 9.211], [9.841, 7.922, 8.366], [0.538, 9.767, 4.823], [10.285, 10.78, 7.939], [5.02, 5.138, 8.537], [5.073, 4.687, 5.543], [8.105, 3.857, 10.456], [8.351, 9.51, 2.86], [0.411, 8.174, 2.269], [1.028, 0.029, 10.072], [2.391, 4.551, 5.747], [9.17, 2.204, 6.709], [4.471, 2.322, 6.732], [5.143, 5.715, 3.119], [6.224, 8.991, 10.244], [3.204, 1.354, 1.014], [3.262, 9.747, 4.845], [9.018, 1.158, 3.796], [5.519, 8.307, 2.139]], "Sn": [[10.145, 1.844, 2.083], [4.081, 4.896, 1.53], [6.816, 5.322, 9.623], [1.131, 4.226, 4.186], [9.106, 5.841, 4.362], [0.923, 7.827, 4.158], [9.272, 2.805, 4.827], [8.435, 0.407, 7.323], [1.307, 3.653, 10.159], [2.304, 9.314, 9.62], [9.087, 3.33, 8.519], [8.079, 8.295, 9.556], [3.157, 8.658, 6.644], [10.865, 6.368, 9.148], [8.0, 8.768, 4.699], [7.284, 0.358, 2.927]], "Zn": [[9.921, 9.316, 1.705], [7.307, 1.981, 10.733], [9.868, 0.023, 9.906], [3.88, 1.949, 10.161], [1.767, 7.564, 1.151], [6.519, 6.702, 1.883]]}}, "structure_relaxed_by_dft": {"cubic_cell_side_angstrom": 10.879, "positions_angstrom": {"Ga": [[3.707, 5.634, 4.615], [1.655, 0.413, 0.895], [2.821, 3.099, 6.829], [5.864, 2.61, 7.841], [4.382, 1.608, 2.395]], "In": [[9.176, 5.101, 1.05], [1.13, 1.04, 8.076], [10.69, 9.024, 6.748], [1.687, 0.511, 4.475], [6.004, 3.817, 3.909], [4.56, 8.402, 3.893], [4.783, 9.578, 0.703], [5.67, 10.354, 8.666], [6.011, 6.103, 6.704], [3.455, 6.019, 9.495], [4.982, 0.557, 5.476]], "O": [[0.663, 2.324, 0.706], [7.609, 9.71, 8.213], [3.27, 6.538, 0.65], [3.209, 3.95, 10.819], [1.103, 7.75, 10.103], [9.473, 3.666, 2.57], [6.272, 1.706, 4.095], [7.336, 6.91, 5.15], [5.785, 5.516, 0.449], [1.654, 5.217, 8.762], [5.196, 3.226, 2.032], [8.299, 6.246, 2.561], [2.793, 7.123, 3.702], [0.027, 2.697, 8.924], [0.468, 2.336, 3.852], [9.787, 7.66, 4.924], [7.171, 3.917, 7.943], [6.552, 1.017, 7.052], [9.178, 9.414, 10.804], [0.223, 5.883, 3.524], [5.706, 1.859, 9.577], [4.676, 9.943, 6.94], [1.828, 9.861, 7.679], [8.256, 6.556, 10.609], [3.907, 10.609, 9.764], [1.666, 1.746, 6.215], [1.407, 7.608, 6.196], [10.317, 4.406, 5.397], [8.883, 10.011, 5.857], [0.063, 5.177, 10.849], [9.547, 5.198, 8.211], [2.852, 4.417, 3.159], [8.304, 1.209, 1.295], [0.294, 0.105, 2.113], [3.47, 7.927, 8.585], [3.542, 1.339, 3.993], [5.623, 0.328, 1.762], [2.628, 9.447, 0.831], [4.431, 7.244, 5.764], [6.986, 6.893, 8.352], [2.575, 2.531, 8.719], [6.262, 9.871, 4.436], [7.847, 4.213, 4.737], [8.513, 1.416, 9.198], [9.823, 7.908, 8.349], [0.53, 9.753, 4.817], [10.273, 10.762, 7.924], [5.015, 5.093, 8.527], [5.071, 4.66, 5.546], [8.103, 3.848, 10.447], [8.34, 9.487, 2.854], [0.409, 8.165, 2.269], [1.019, 0.031, 10.055], [2.382, 4.57, 5.748], [9.16, 2.205, 6.699], [4.455, 2.311, 6.716], [5.142, 5.72, 3.126], [6.209, 8.973, 10.227], [3.198, 1.356, 1.021], [3.244, 9.72, 4.834], [9.004, 1.156, 3.791], [5.517, 8.304, 2.139]], "Sn": [[10.128, 1.845, 2.076], [4.079, 4.899, 1.534], [6.815, 5.309, 9.618], [1.135, 4.229, 4.187], [9.093, 5.828, 4.371], [0.921, 7.815, 4.156], [9.278, 2.8, 4.823], [8.426, 0.405, 7.314], [1.309, 3.651, 10.147], [2.294, 9.302, 9.607], [9.077, 3.323, 8.507], [8.06, 8.282, 9.539], [3.159, 8.643, 6.641], [10.868, 6.361, 9.109], [7.983, 8.748, 4.689], [7.277, 0.349, 2.923]], "Zn": [[9.91, 9.309, 1.697], [7.291, 1.975, 10.725], [9.856, 0.034, 9.902], [3.865, 1.926, 10.146], [1.763, 7.546, 1.158], [6.531, 6.708, 1.877]]}}, "run_times": ["melt and quench on the learned potential PET-MAD-S 1.6 (with VASP's single points, to correct its pressure), 6 runs (97 to 100 atoms): 1,919 to 3,723 s each on 16 vCPUs (AMD EPYC, Intel Xeon).", "r²SCAN+rVV10 relaxation in VASP, 6 runs (97 to 100 atoms): 1,138 to 3,971 s each on 16 vCPUs (AMD EPYC, Intel Xeon).", "r²SCAN response to a field in VASP, 4 runs (97 to 100 atoms): 2,269 to 7,866 s each on 16 vCPUs (AMD EPYC).", "r²SCAN+rVV10 force constants in VASP, 4 runs (97 to 100 atoms): 1,717 to 2,084 s each on 16 vCPUs (AMD EPYC).", "r²SCAN+rVV10 elastic constants in VASP, 6 runs (97 to 100 atoms): 2,744 to 4,071 s each on 16 vCPUs (AMD EPYC, Intel Xeon).", "HSE06 levels in VASP, 4 runs (97 to 100 atoms): 252 to 344 s each on 16 vCPUs (AMD EPYC, Intel Xeon).", "r²SCAN optical spectrum in VASP, 4 runs (97 to 100 atoms): 1,407 to 1,742 s each on 16 vCPUs (AMD EPYC, Intel Xeon)."]}